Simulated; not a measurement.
{"formula": "CsCO", "space_group": "I4/mmm", "property": "band gap under pressure", "method": {"name": "r²SCAN, from cells of slightly less and more volume with the shape and atoms relaxed, at 0 K", "program": "dft", "known_error": "In our tests of r²SCAN on nine mostly stiff crystals without moments, the gap's dE/d ln V was on average 1.0 eV from the measured one and its dE/dP 7 meV per GPa, though a soft crystal's error per GPa can be many times that."}, "notes": ["The remaining notes are on the crystal's structure and ground state.", "The gap in r²SCAN is typically 20 to 30% too narrow, by our tests."], "caution": "Some of these results are doubtful; see the notes after them.", "structure": {"cell": {"a": 4.371, "c": 13.509}, "sites": [["Cs", "4e", 0, 0, 0.1383], ["C", "4e", 0, 0, 0.4543], ["O", "4e", 0, 0, 0.3586]], "relaxed_in": "r²SCAN", "starting_structure": "a calculated one from the Materials Cloud three-dimensional crystals database, as copied in the data set Massive Atomic Diversity"}, "values": {"gap_slope_with_pressure_meV_per_GPa": null, "gap_slope_with_log_volume_eV": null, "least_direct_gap_slope_with_log_volume_eV": -5.96, "hydrostatic_bulk_modulus_GPa": 29.5}, "ground_state": {"method": "r²SCAN", "program": "dft", "energy_above_hull_meV_per_atom": 338, "band_gap_eV": 2.98, "magnetic_order": "none"}, "notes_on_the_results": {"notes": ["With 2% less and more volume (steps of 0.02 in ln V), and the shape and atoms relaxed, the pressure changes by +0.62 and −0.56 GPa, which is a bulk modulus of 29.5 GPa. Each 1% of volume changes a by 0.35% and c by 0.29%.", "The r²SCAN gap changes by +71 meV when squeezed and by −116 meV when stretched. Those make no single slope, as the bottom of the conduction bands moves to another k-point when squeezed. The squeezed side alone gives a dE/d ln V of −3.53 eV and the stretched side −5.81, and neither counts as a result.", "The least direct gap changes by +121 meV when squeezed and by −118 meV when stretched, so its dE/d ln V is −5.96 eV and its dE/dP is 201.9 meV per GPa.", "In this method a strain lowers the structure's energy, so it is mechanically unstable, and these results are for it with its symmetry kept."]}, "run_times": {"this_property": ["r²SCAN relaxation in a fixed cell, 5 runs (6 atoms, 288 k-points): from 8 s (2 steps) to 13 s (4 steps) on 4 vCPUs (Intel Xeon), summing to 51 s.", "r²SCAN single point with band energies, 3 runs (6 atoms, bands at 40 k-points): from 7 s (72 k-points) to 7 s (75 k-points) on 4 vCPUs (Intel Xeon), summing to 21 s.", "Together these used 4.8 vCPU-minutes."]}}